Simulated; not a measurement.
{"material": "amorphous Y₀.₉B₀.₁O₁.₂₉N₀.₁₄ on 4H-SiC", "family": "amorphous insulators on GaN and silicon carbide", "design": {"channel": "4H-SiC", "host": "Y", "guest": "B", "share": 0.1, "nitrogen": 0.1}, "what": "one periodic stack of amorphous Y₀.₉B₀.₁O₁.₂₉N₀.₁₄ and 4H-SiC(0001), with two interfaces", "formula": "Y35B4C120H24N7O60Si120", "method": "Quenched from the melt with the learned potential PET-MAD, and partly relaxed in r²SCAN with the channel's inner planes held. The barriers use this stack's line-up, HSE06 edges for the channel, and dielectric-dependent PBE0 edges for the vibrating glass. The channel is two mirrored halves, whose backs are capped with hydrogen and face each other across a gap.", "check_against_measurements": {"summary": "Barriers for holes were compared with 18 photoemission values from three groups, mostly of simple oxides on GaN. A change of insulator within one group's values was 0.63 eV off, against 1.03 eV for predicting no change, but among the metal oxides alone it was hardly better than predicting no change. Barriers for electrons failed the same check (1.6 eV off, no better than no change), and oxynitrides, the interface's own dipole and the other properties are unchecked.", "properties": {"barrier for holes": {"bar": "missed, with an error in a change of 0.63 eV, where 0.5 was allowed and predicting no change gives 1.03", "least_change_taken_as_resolved": "0.65 eV"}}, "failed": {"barrier for electrons": "an error in a change of 1.63 eV, against a bar of 0.50 and 1.60 for predicting no change"}}, "known_limit": "Against 12 measured cases on GaN and SiC, ten of this method's conduction edges were within about 0.8 eV, as often high as low. MgO's was about 3 eV too low, and that of an oxide of Al and Ti 1.5 eV too high. So a change in the barrier for electrons between insulators was no better than predicting none.", "caveats": ["By our own rule, a cell is partly crystallised if its cations' strongest Bragg peak is over half a perfect crystal's. Glassy ones have 0.15 to 0.4 of it, and some lie between.", "The hybrid's gaps of these glasses can miss those of real films by about 2 eV either way. Silica's is 9.9 eV against a measured 8.9 (Afanas'ev and Stesmans, 2000), and MgO's barriers on GaN are 2.3 eV for holes and 0.1 for electrons, against a measured 1.2 and 2.8 (Supardan and colleagues, 2019)."], "quench_ps": 13.8, "partly_crystallised": false, "strongest_bragg_peak_of_the_cations": 0.361, "barriers_ev": {"electrons": -0.05, "holes": 1.726}, "r2scan_gap_at_one_k_point_ev": 2.294, "largest_force_left_ev_angstrom": 0.189, "structure_from_learned_potential": {"lattice_angstrom": [[9.228, 5.328, 0.0], [-9.228, 5.328, 0.0], [0.0, 0.0, 45.15]], "sites_fractional": [["Si", 0.0015, 0.503, 0.6076], ["Si", 0.1723, 0.8417, 0.604], ["Si", 0.9974, 0.0023, 0.6059], ["Si", 0.1696, 0.3379, 0.6079], ["Si", 0.3339, 0.6671, 0.6075], ["Si", 0.3295, 0.164, 0.6075], ["Si", 0.5025, 0.5012, 0.6089], ["Si", 0.6596, 0.8282, 0.608], ["Si", 0.5029, 0.0032, 0.6075], ["Si", 0.6656, 0.3347, 0.6078], ["Si", 0.8354, 0.6691, 0.6074], ["Si", 0.8357, 0.173, 0.6049], ["C", 0.1672, 0.6694, 0.5936], ["C", 0.3381, 0.0051, 0.592], ["C", 0.1661, 0.1693, 0.5932], ["C", 0.3366, 0.502, 0.5938], ["C", 0.4978, 0.8341, 0.593], ["C", 0.4979, 0.3328, 0.5943], ["C", 0.6675, 0.6658, 0.5935], ["C", 0.8293, 0.0001, 0.5932], ["C", 0.6673, 0.1704, 0.5929], ["C", 0.8337, 0.5009, 0.5939], ["C", 0.0008, 0.836, 0.5927], ["C", 0.0044, 0.339, 0.5928], ["Si", 0.1668, 0.6668, 0.5513], ["Si", 0.3347, 0.0013, 0.5507], ["Si", 0.1667, 0.1675, 0.5514], ["Si", 0.3344, 0.5004, 0.5517], ["Si", 0.4995, 0.8333, 0.5515], ["Si", 0.4994, 0.3333, 0.5518], ["Si", 0.6664, 0.6662, 0.5517], ["Si", 0.8321, 0.9996, 0.5513], ["Si", 0.6663, 0.1672, 0.5511], ["Si", 0.8331, 0.4999, 0.5516], ["Si", 0.9996, 0.8336, 0.5509], ["Si", 0.0012, 0.3346, 0.5511], ["C", 0.1667, 0.5, 0.5374], ["C", 0.3333, 0.8333, 0.5374], ["C", 0.1667, 1.0, 0.5374], ["C", 0.3333, 0.3333, 0.5374], ["C", 0.5, 0.6667, 0.5374], ["C", 0.5, 0.1667, 0.5374], ["C", 0.6667, 0.5, 0.5374], ["C", 0.8333, 0.8333, 0.5374], ["C", 0.6667, 1.0, 0.5374], ["C", 0.8333, 0.3333, 0.5374], ["C", 0.0, 0.6667, 0.5374], ["C", 0.0, 0.1667, 0.5374], ["Si", 0.1667, 0.5, 0.4954], ["Si", 0.3333, 0.8333, 0.4954], ["Si", 0.1667, 1.0, 0.4954], ["Si", 0.3333, 0.3333, 0.4954], ["Si", 0.5, 0.6667, 0.4954], ["Si", 0.5, 0.1667, 0.4954], ["Si", 0.6667, 0.5, 0.4954], ["Si", 0.8333, 0.8333, 0.4954], ["Si", 0.6667, 1.0, 0.4954], ["Si", 0.8333, 0.3333, 0.4954], ["Si", 0.0, 0.6667, 0.4954], ["Si", 0.0, 0.1667, 0.4954], ["C", 0.1667, 0.6667, 0.4815], ["C", 0.3333, 0.0, 0.4815], ["C", 0.1667, 0.1667, 0.4815], ["C", 0.3333, 0.5, 0.4815], ["C", 0.5, 0.8333, 0.4815], ["C", 0.5, 0.3333, 0.4815], ["C", 0.6667, 0.6667, 0.4815], ["C", 0.8333, 0.0, 0.4815], ["C", 0.6667, 0.1667, 0.4815], ["C", 0.8333, 0.5, 0.4815], ["C", 0.0, 0.8333, 0.4815], ["C", 0.0, 0.3333, 0.4815], ["Si", 0.1667, 0.6667, 0.4396], ["Si", 0.3333, 0.0, 0.4396], ["Si", 0.1667, 0.1667, 0.4396], ["Si", 0.3333, 0.5, 0.4396], ["Si", 0.5, 0.8333, 0.4396], ["Si", 0.5, 0.3333, 0.4396], ["Si", 0.6667, 0.6667, 0.4396], ["Si", 0.8333, 0.0, 0.4396], ["Si", 0.6667, 0.1667, 0.4396], ["Si", 0.8333, 0.5, 0.4396], ["Si", 0.0, 0.8333, 0.4396], ["Si", 0.0, 0.3333, 0.4396], ["C", 1.0, 0.5, 0.4258], ["C", 0.1667, 0.8333, 0.4258], ["C", 0.0, 0.0, 0.4258], ["C", 0.1667, 0.3333, 0.4258], ["C", 0.3333, 0.6667, 0.4258], ["C", 0.3333, 0.1667, 0.4258], ["C", 0.5, 0.5, 0.4258], ["C", 0.6667, 0.8333, 0.4258], ["C", 0.5, 1.0, 0.4258], ["C", 0.6667, 0.3333, 0.4258], ["C", 0.8333, 0.6667, 0.4258], ["C", 0.8333, 0.1667, 0.4258], ["Si", 1.0, 0.5, 0.3839], ["Si", 0.1667, 0.8333, 0.3839], ["Si", 0.0, 0.0, 0.3839], ["Si", 0.1667, 0.3333, 0.3839], ["Si", 0.3333, 0.6667, 0.3839], ["Si", 0.3333, 0.1667, 0.3839], ["Si", 0.5, 0.5, 0.3839], ["Si", 0.6667, 0.8333, 0.3839], ["Si", 0.5, 1.0, 0.3839], ["Si", 0.6667, 0.3333, 0.3839], ["Si", 0.8333, 0.6667, 0.3839], ["Si", 0.8333, 0.1667, 0.3839], ["C", 0.1667, 0.6667, 0.3699], ["C", 0.3333, 0.0, 0.3699], ["C", 0.1667, 0.1667, 0.3699], ["C", 0.3333, 0.5, 0.3699], ["C", 0.5, 0.8333, 0.3699], ["C", 0.5, 0.3333, 0.3699], ["C", 0.6667, 0.6667, 0.3699], ["C", 0.8333, 0.0, 0.3699], ["C", 0.6667, 0.1667, 0.3699], ["C", 0.8333, 0.5, 0.3699], ["C", 0.0, 0.8333, 0.3699], ["C", 0.0, 0.3333, 0.3699], ["H", 0.1667, 0.6667, 0.3462], ["H", 0.3333, 0.0, 0.3462], ["H", 0.1667, 0.1667, 0.3462], ["H", 0.3333, 0.5, 0.3462], ["H", 0.5, 0.8333, 0.3462], ["H", 0.5, 0.3333, 0.3462], ["H", 0.6667, 0.6667, 0.3462], ["H", 0.8333, 0.0, 0.3462], ["H", 0.6667, 0.1667, 0.3462], ["H", 0.8333, 0.5, 0.3462], ["H", 0.0, 0.8333, 0.3462], ["H", 0.0, 0.3333, 0.3462], ["Si", 0.9956, 0.4993, 0.9989], ["Si", 0.1678, 0.8478, 0.9983], ["Si", 0.003, 0.0019, 0.0032], ["Si", 0.1624, 0.3323, 0.9986], ["Si", 0.3312, 0.6673, 0.9991], ["Si", 0.3367, 0.1757, 0.9995], ["Si", 0.4981, 0.5024, 0.0011], ["Si", 0.6725, 0.8363, 0.9996], ["Si", 0.5023, 0.0008, 0.999], ["Si", 0.6656, 0.3398, 0.9989], ["Si", 0.8396, 0.6722, 0.0005], ["Si", 0.8319, 0.1696, 0.9995], ["C", 0.1651, 0.6728, 0.0113], ["C", 0.3372, 0.0066, 0.0129], ["C", 0.1688, 0.1708, 0.0143], ["C", 0.3293, 0.5008, 0.0134], ["C", 0.5013, 0.8332, 0.013], ["C", 0.5009, 0.3378, 0.0144], ["C", 0.6686, 0.6687, 0.0137], ["C", 0.8353, 0.0041, 0.014], ["C", 0.6659, 0.1705, 0.0129], ["C", 0.8333, 0.502, 0.0139], ["C", 0.0025, 0.8367, 0.0155], ["C", 0.999, 0.3354, 0.0134], ["Si", 0.1662, 0.6681, 0.0547], ["Si", 0.334, 0.0011, 0.0552], ["Si", 0.1676, 0.1679, 0.056], ["Si", 0.3322, 0.5, 0.0555], ["Si", 0.5001, 0.833, 0.0553], ["Si", 0.5003, 0.3338, 0.0559], ["Si", 0.667, 0.667, 0.0557], ["Si", 0.8333, 0.0008, 0.0559], ["Si", 0.6664, 0.1676, 0.0552], ["Si", 0.8332, 0.4999, 0.0556], ["Si", 0.0008, 0.8334, 0.0565], ["Si", 0.9998, 0.3338, 0.0554], ["C", 0.1667, 0.5, 0.0696], ["C", 0.3333, 0.8333, 0.0696], ["C", 0.1667, 1.0, 0.0696], ["C", 0.3333, 0.3333, 0.0696], ["C", 0.5, 0.6667, 0.0696], ["C", 0.5, 0.1667, 0.0696], ["C", 0.6667, 0.5, 0.0696], ["C", 0.8333, 0.8333, 0.0696], ["C", 0.6667, 1.0, 0.0696], ["C", 0.8333, 0.3333, 0.0696], ["C", 0.0, 0.6667, 0.0696], ["C", 0.0, 0.1667, 0.0696], ["Si", 0.1667, 0.5, 0.1115], ["Si", 0.3333, 0.8333, 0.1115], ["Si", 0.1667, 1.0, 0.1115], ["Si", 0.3333, 0.3333, 0.1115], ["Si", 0.5, 0.6667, 0.1115], ["Si", 0.5, 0.1667, 0.1115], ["Si", 0.6667, 0.5, 0.1115], ["Si", 0.8333, 0.8333, 0.1115], ["Si", 0.6667, 1.0, 0.1115], ["Si", 0.8333, 0.3333, 0.1115], ["Si", 0.0, 0.6667, 0.1115], ["Si", 0.0, 0.1667, 0.1115], ["C", 0.1667, 0.6667, 0.1255], ["C", 0.3333, 0.0, 0.1255], ["C", 0.1667, 0.1667, 0.1255], ["C", 0.3333, 0.5, 0.1255], ["C", 0.5, 0.8333, 0.1255], ["C", 0.5, 0.3333, 0.1255], ["C", 0.6667, 0.6667, 0.1255], ["C", 0.8333, 0.0, 0.1255], ["C", 0.6667, 0.1667, 0.1255], ["C", 0.8333, 0.5, 0.1255], ["C", 0.0, 0.8333, 0.1255], ["C", 0.0, 0.3333, 0.1255], ["Si", 0.1667, 0.6667, 0.1673], ["Si", 0.3333, 0.0, 0.1673], ["Si", 0.1667, 0.1667, 0.1673], ["Si", 0.3333, 0.5, 0.1673], ["Si", 0.5, 0.8333, 0.1673], ["Si", 0.5, 0.3333, 0.1673], ["Si", 0.6667, 0.6667, 0.1673], ["Si", 0.8333, 0.0, 0.1673], ["Si", 0.6667, 0.1667, 0.1673], ["Si", 0.8333, 0.5, 0.1673], ["Si", 0.0, 0.8333, 0.1673], ["Si", 0.0, 0.3333, 0.1673], ["C", 1.0, 0.5, 0.1811], ["C", 0.1667, 0.8333, 0.1811], ["C", 0.0, 0.0, 0.1811], ["C", 0.1667, 0.3333, 0.1811], ["C", 0.3333, 0.6667, 0.1811], ["C", 0.3333, 0.1667, 0.1811], ["C", 0.5, 0.5, 0.1811], ["C", 0.6667, 0.8333, 0.1811], ["C", 0.5, 1.0, 0.1811], ["C", 0.6667, 0.3333, 0.1811], ["C", 0.8333, 0.6667, 0.1811], ["C", 0.8333, 0.1667, 0.1811], ["Si", 1.0, 0.5, 0.2231], ["Si", 0.1667, 0.8333, 0.2231], ["Si", 0.0, 0.0, 0.2231], ["Si", 0.1667, 0.3333, 0.2231], ["Si", 0.3333, 0.6667, 0.2231], ["Si", 0.3333, 0.1667, 0.2231], ["Si", 0.5, 0.5, 0.2231], ["Si", 0.6667, 0.8333, 0.2231], ["Si", 0.5, 1.0, 0.2231], ["Si", 0.6667, 0.3333, 0.2231], ["Si", 0.8333, 0.6667, 0.2231], ["Si", 0.8333, 0.1667, 0.2231], ["C", 0.1667, 0.6667, 0.237], ["C", 0.3333, 0.0, 0.237], ["C", 0.1667, 0.1667, 0.237], ["C", 0.3333, 0.5, 0.237], ["C", 0.5, 0.8333, 0.237], ["C", 0.5, 0.3333, 0.237], ["C", 0.6667, 0.6667, 0.237], ["C", 0.8333, 0.0, 0.237], ["C", 0.6667, 0.1667, 0.237], ["C", 0.8333, 0.5, 0.237], ["C", 0.0, 0.8333, 0.237], ["C", 0.0, 0.3333, 0.237], ["H", 0.1667, 0.6667, 0.2607], ["H", 0.3333, 0.0, 0.2607], ["H", 0.1667, 0.1667, 0.2607], ["H", 0.3333, 0.5, 0.2607], ["H", 0.5, 0.8333, 0.2607], ["H", 0.5, 0.3333, 0.2607], ["H", 0.6667, 0.6667, 0.2607], ["H", 0.8333, 0.0, 0.2607], ["H", 0.6667, 0.1667, 0.2607], ["H", 0.8333, 0.5, 0.2607], ["H", 0.0, 0.8333, 0.2607], ["H", 0.0, 0.3333, 0.2607], ["O", 0.1706, 0.9668, 0.6856], ["O", 0.732, 0.6284, 0.842], ["N", 0.1663, 0.8801, 0.9596], ["Y", 0.4618, 0.8352, 0.6738], ["O", 0.77, 0.2765, 0.8463], ["O", 0.3697, 0.0492, 0.8517], ["B", 0.5954, 0.5413, 0.831], ["O", 0.5135, 0.6054, 0.9089], ["O", 0.0901, 0.5839, 0.8932], ["Y", 0.9204, 0.6239, 0.8651], ["Y", 0.1902, 0.0842, 0.8699], ["Y", 0.1258, 0.1698, 0.6764], ["O", 0.5864, 0.2206, 0.7065], ["O", 0.9864, 0.4904, 0.9624], ["Y", 0.4405, 0.2517, 0.7448], ["O", 0.0443, 0.3032, 0.7003], ["O", 0.0039, 0.5066, 0.6446], ["O", 0.4927, 0.9711, 0.7214], ["O", 0.9427, 0.5066, 0.7007], ["Y", 0.4857, 0.3189, 0.6751], ["O", 0.2598, 0.5571, 0.7364], ["O", 0.5111, 0.1975, 0.7858], ["O", 0.665, 0.3549, 0.9625], ["O", 0.7786, 0.9574, 0.8375], ["O", 0.271, 0.0187, 0.7522], ["Y", 0.3276, 0.3633, 0.9327], ["Y", 0.6851, 0.6663, 0.678], ["O", 0.0931, 0.3471, 0.795], ["Y", 0.0389, 0.387, 0.8669], ["O", 0.3795, 0.236, 0.9004], ["O", 0.7349, 0.0713, 0.7833], ["N", 0.5959, 0.4859, 0.7154], ["O", 0.0871, 0.8464, 0.8661], ["O", 0.5113, 0.4938, 0.6457], ["Y", 0.7245, 0.2603, 0.799], ["N", 0.3262, 0.8069, 0.7933], ["Y", 0.2856, 0.8098, 0.7419], ["Y", 0.1485, 0.6789, 0.9372], ["Y", 0.8069, 0.0022, 0.6657], ["Y", 0.7523, 0.9682, 0.7395], ["O", 0.6889, 0.8434, 0.9634], ["O", 0.6037, 0.1542, 0.9045], ["O", 0.8454, 0.6733, 0.6437], ["O", 0.5034, 0.99, 0.9627], ["O", 0.9899, 0.0049, 0.642], ["N", 0.9113, 0.2202, 0.8996], ["Y", 0.6837, 0.5649, 0.9364], ["Y", 0.0973, 0.5763, 0.7903], ["O", 0.7125, 0.909, 0.9038], ["O", 0.361, 0.383, 0.7675], ["Y", 0.7107, 0.074, 0.873], ["O", 0.8289, 0.1684, 0.9632], ["O", 0.4909, 0.4982, 0.9648], ["O", 0.0627, 0.5793, 0.8358], ["Y", 0.0554, 0.9335, 0.7321], ["Y", 0.6306, 0.7417, 0.8692], ["B", 0.2289, 0.9964, 0.6575], ["Y", 0.8152, 0.3181, 0.6749], ["O", 0.6638, 0.3356, 0.6446], ["O", 0.5986, 0.7801, 0.7058], ["O", 0.5064, 0.0061, 0.6435], ["Y", 0.3129, 0.0172, 0.8023], ["O", 0.528, 0.3934, 0.8311], ["Y", 0.4899, 0.5967, 0.7408], ["O", 0.7197, 0.1018, 0.6998], ["Y", 0.1456, 0.317, 0.7446], ["O", 0.8569, 0.6837, 0.9649], ["O", 0.2395, 0.7371, 0.6934], ["O", 0.8443, 0.1893, 0.6411], ["N", 0.3068, 0.1399, 0.646], ["O", 0.1563, 0.3201, 0.9625], ["Y", 0.9515, 0.0958, 0.8062], ["O", 0.3424, 0.1927, 0.9631], ["N", 0.7569, 0.4806, 0.8995], ["O", 0.5104, 0.6053, 0.825], ["Y", 0.0281, 0.7136, 0.6745], ["O", 0.9271, 0.0065, 0.7042], ["Y", 0.3962, 0.0644, 0.9312], ["Y", 0.3038, 0.3638, 0.8166], ["O", 0.1712, 0.1147, 0.8178], ["O", 0.0126, 0.9948, 0.9666], ["Y", 0.5776, 0.299, 0.8732], ["O", 0.3241, 0.6576, 0.6436], ["Y", 0.5547, 0.8439, 0.8064], ["Y", 0.8372, 0.5538, 0.7357], ["O", 0.324, 0.6637, 0.9621], ["O", 0.4993, 0.8379, 0.8559], ["Y", 0.1672, 0.5111, 0.6797], ["O", 0.1049, 0.0098, 0.92], ["O", 0.1945, 0.3159, 0.8598], ["O", 0.2858, 0.2551, 0.711], ["O", 0.8682, 0.4442, 0.7742], ["B", 0.5939, 0.097, 0.7098], ["Y", 0.8117, 0.3263, 0.9299], ["Y", 0.8964, 0.0552, 0.9324], ["O", 0.0544, 0.728, 0.7532], ["B", 0.0975, 0.9578, 0.9485], ["O", 0.3437, 0.846, 0.9108], ["Y", 0.2784, 0.8052, 0.8638], ["Y", 0.5138, 0.805, 0.9336], ["N", 0.6429, 0.813, 0.6452], ["O", 0.9812, 0.0582, 0.7606], ["O", 0.1864, 0.8682, 0.6408], ["O", 0.1726, 0.3456, 0.6442], ["O", 0.8887, 0.7383, 0.7063], ["O", 0.6321, 0.7777, 0.7677]]}, "structure_after_r2scan": {"lattice_angstrom": [[9.228, 5.328, 0.0], [-9.228, 5.328, 0.0], [0.0, 0.0, 45.15]], "sites_fractional": [["Si", 0.9994, 0.4998, 0.607], ["Si", 0.1714, 0.838, 0.6041], ["Si", 0.9976, 0.9997, 0.606], ["Si", 0.1683, 0.3337, 0.6075], ["Si", 0.332, 0.6637, 0.607], ["Si", 0.3279, 0.16, 0.6077], ["Si", 0.5012, 0.4981, 0.6092], ["Si", 0.6579, 0.8241, 0.6086], ["Si", 0.5024, 0.9999, 0.6079], ["Si", 0.6639, 0.3322, 0.6073], ["Si", 0.835, 0.6666, 0.6077], ["Si", 0.8353, 0.1718, 0.6049], ["C", 0.1658, 0.6666, 0.5934], ["C", 0.3375, 0.0017, 0.5922], ["C", 0.1655, 0.1663, 0.5931], ["C", 0.3356, 0.4991, 0.5939], ["C", 0.4972, 0.8312, 0.5933], ["C", 0.4962, 0.3301, 0.5945], ["C", 0.6668, 0.6633, 0.5939], ["C", 0.8287, 0.9981, 0.5937], ["C", 0.6664, 0.1679, 0.593], ["C", 0.8322, 0.4987, 0.5937], ["C", 0.0005, 0.8335, 0.5929], ["C", 0.0036, 0.3365, 0.5927], ["Si", 0.1665, 0.6664, 0.5511], ["Si", 0.3347, 0.0008, 0.5509], ["Si", 0.1667, 0.1669, 0.5513], ["Si", 0.3344, 0.4998, 0.5517], ["Si", 0.4995, 0.8329, 0.5515], ["Si", 0.4989, 0.3327, 0.5518], ["Si", 0.6663, 0.6657, 0.5518], ["Si", 0.8317, 0.9991, 0.5515], ["Si", 0.666, 0.1667, 0.5512], ["Si", 0.8329, 0.4996, 0.5515], ["Si", 0.9996, 0.8331, 0.551], ["Si", 0.001, 0.3342, 0.551], ["C", 0.1667, 0.5, 0.5374], ["C", 0.3333, 0.8333, 0.5374], ["C", 0.1667, 1.0, 0.5374], ["C", 0.3333, 0.3333, 0.5374], ["C", 0.5, 0.6667, 0.5374], ["C", 0.5, 0.1667, 0.5374], ["C", 0.6667, 0.5, 0.5374], ["C", 0.8333, 0.8333, 0.5374], ["C", 0.6667, 1.0, 0.5374], ["C", 0.8333, 0.3333, 0.5374], ["C", 0.0, 0.6667, 0.5374], ["C", 0.0, 0.1667, 0.5374], ["Si", 0.1667, 0.5, 0.4954], ["Si", 0.3333, 0.8333, 0.4954], ["Si", 0.1667, 1.0, 0.4954], ["Si", 0.3333, 0.3333, 0.4954], ["Si", 0.5, 0.6667, 0.4954], ["Si", 0.5, 0.1667, 0.4954], ["Si", 0.6667, 0.5, 0.4954], ["Si", 0.8333, 0.8333, 0.4954], ["Si", 0.6667, 1.0, 0.4954], ["Si", 0.8333, 0.3333, 0.4954], ["Si", 0.0, 0.6667, 0.4954], ["Si", 0.0, 0.1667, 0.4954], ["C", 0.1667, 0.6667, 0.4815], ["C", 0.3333, 0.0, 0.4815], ["C", 0.1667, 0.1667, 0.4815], ["C", 0.3333, 0.5, 0.4815], ["C", 0.5, 0.8333, 0.4815], ["C", 0.5, 0.3333, 0.4815], ["C", 0.6667, 0.6667, 0.4815], ["C", 0.8333, 0.0, 0.4815], ["C", 0.6667, 0.1667, 0.4815], ["C", 0.8333, 0.5, 0.4815], ["C", 0.0, 0.8333, 0.4815], ["C", 0.0, 0.3333, 0.4815], ["Si", 0.1667, 0.6667, 0.4396], ["Si", 0.3333, 0.0, 0.4396], ["Si", 0.1667, 0.1667, 0.4396], ["Si", 0.3333, 0.5, 0.4396], ["Si", 0.5, 0.8333, 0.4396], ["Si", 0.5, 0.3333, 0.4396], ["Si", 0.6667, 0.6667, 0.4396], ["Si", 0.8333, 0.0, 0.4396], ["Si", 0.6667, 0.1667, 0.4396], ["Si", 0.8333, 0.5, 0.4396], ["Si", 0.0, 0.8333, 0.4396], ["Si", 0.0, 0.3333, 0.4396], ["C", 1.0, 0.5, 0.4258], ["C", 0.1667, 0.8333, 0.4258], ["C", 0.0, 0.0, 0.4258], ["C", 0.1667, 0.3333, 0.4258], ["C", 0.3333, 0.6667, 0.4258], ["C", 0.3333, 0.1667, 0.4258], ["C", 0.5, 0.5, 0.4258], ["C", 0.6667, 0.8333, 0.4258], ["C", 0.5, 1.0, 0.4258], ["C", 0.6667, 0.3333, 0.4258], ["C", 0.8333, 0.6667, 0.4258], ["C", 0.8333, 0.1667, 0.4258], ["Si", 1.0, 0.5, 0.3839], ["Si", 0.1667, 0.8333, 0.3839], ["Si", 0.0, 0.0, 0.3839], ["Si", 0.1667, 0.3333, 0.3839], ["Si", 0.3333, 0.6667, 0.3839], ["Si", 0.3333, 0.1667, 0.3839], ["Si", 0.5, 0.5, 0.3839], ["Si", 0.6667, 0.8333, 0.3839], ["Si", 0.5, 1.0, 0.3839], ["Si", 0.6667, 0.3333, 0.3839], ["Si", 0.8333, 0.6667, 0.3839], ["Si", 0.8333, 0.1667, 0.3839], ["C", 0.1667, 0.6667, 0.3699], ["C", 0.3333, 0.0, 0.3699], ["C", 0.1667, 0.1667, 0.3699], ["C", 0.3333, 0.5, 0.3699], ["C", 0.5, 0.8333, 0.3699], ["C", 0.5, 0.3333, 0.3699], ["C", 0.6667, 0.6667, 0.3699], ["C", 0.8333, 0.0, 0.3699], ["C", 0.6667, 0.1667, 0.3699], ["C", 0.8333, 0.5, 0.3699], ["C", 0.0, 0.8333, 0.3699], ["C", 0.0, 0.3333, 0.3699], ["H", 0.1667, 0.6667, 0.3462], ["H", 0.3333, 0.0, 0.3462], ["H", 0.1667, 0.1667, 0.3462], ["H", 0.3333, 0.5, 0.3462], ["H", 0.5, 0.8333, 0.3462], ["H", 0.5, 0.3333, 0.3462], ["H", 0.6667, 0.6667, 0.3462], ["H", 0.8333, 0.0, 0.3462], ["H", 0.6667, 0.1667, 0.3462], ["H", 0.8333, 0.5, 0.3462], ["H", 0.0, 0.8333, 0.3462], ["H", 0.0, 0.3333, 0.3462], ["Si", 0.9948, 0.4958, 0.9996], ["Si", 0.1665, 0.8418, 0.9987], ["Si", 0.0032, 0.9988, 0.0033], ["Si", 0.1629, 0.33, 0.9989], ["Si", 0.3293, 0.6633, 0.9996], ["Si", 0.3362, 0.1706, 0.9995], ["Si", 0.4966, 0.4984, 0.0011], ["Si", 0.6702, 0.8331, 0.9998], ["Si", 0.5012, 0.9961, 0.9991], ["Si", 0.666, 0.3353, 0.9987], ["Si", 0.8375, 0.6687, 0.0003], ["Si", 0.8325, 0.1669, 0.9993], ["C", 0.164, 0.6688, 0.0119], ["C", 0.3363, 0.0024, 0.0129], ["C", 0.1687, 0.1678, 0.0142], ["C", 0.3294, 0.4981, 0.0137], ["C", 0.4998, 0.8297, 0.0133], ["C", 0.5008, 0.3343, 0.0141], ["C", 0.6671, 0.6657, 0.0136], ["C", 0.8351, 0.0012, 0.0137], ["C", 0.6656, 0.1666, 0.0127], ["C", 0.8322, 0.4993, 0.0139], ["C", 0.001, 0.8331, 0.0154], ["C", 0.9989, 0.3324, 0.0135], ["Si", 0.1659, 0.6674, 0.0549], ["Si", 0.3339, 0.0005, 0.0552], ["Si", 0.1676, 0.1675, 0.0559], ["Si", 0.3322, 0.4995, 0.0556], ["Si", 0.4998, 0.8323, 0.0554], ["Si", 0.5003, 0.3331, 0.0557], ["Si", 0.6666, 0.6663, 0.0556], ["Si", 0.8334, 0.0004, 0.0558], ["Si", 0.6663, 0.167, 0.0551], ["Si", 0.8328, 0.4995, 0.0555], ["Si", 0.0004, 0.8327, 0.0564], ["Si", 0.9998, 0.333, 0.0554], ["C", 0.1667, 0.5, 0.0696], ["C", 0.3333, 0.8333, 0.0696], ["C", 0.1667, 1.0, 0.0696], ["C", 0.3333, 0.3333, 0.0696], ["C", 0.5, 0.6667, 0.0696], ["C", 0.5, 0.1667, 0.0696], ["C", 0.6667, 0.5, 0.0696], ["C", 0.8333, 0.8333, 0.0696], ["C", 0.6667, 1.0, 0.0696], ["C", 0.8333, 0.3333, 0.0696], ["C", 0.0, 0.6667, 0.0696], ["C", 0.0, 0.1667, 0.0696], ["Si", 0.1667, 0.5, 0.1115], ["Si", 0.3333, 0.8333, 0.1115], ["Si", 0.1667, 1.0, 0.1115], ["Si", 0.3333, 0.3333, 0.1115], ["Si", 0.5, 0.6667, 0.1115], ["Si", 0.5, 0.1667, 0.1115], ["Si", 0.6667, 0.5, 0.1115], ["Si", 0.8333, 0.8333, 0.1115], ["Si", 0.6667, 1.0, 0.1115], ["Si", 0.8333, 0.3333, 0.1115], ["Si", 0.0, 0.6667, 0.1115], ["Si", 0.0, 0.1667, 0.1115], ["C", 0.1667, 0.6667, 0.1255], ["C", 0.3333, 0.0, 0.1255], ["C", 0.1667, 0.1667, 0.1255], ["C", 0.3333, 0.5, 0.1255], ["C", 0.5, 0.8333, 0.1255], ["C", 0.5, 0.3333, 0.1255], ["C", 0.6667, 0.6667, 0.1255], ["C", 0.8333, 0.0, 0.1255], ["C", 0.6667, 0.1667, 0.1255], ["C", 0.8333, 0.5, 0.1255], ["C", 0.0, 0.8333, 0.1255], ["C", 0.0, 0.3333, 0.1255], ["Si", 0.1667, 0.6667, 0.1673], ["Si", 0.3333, 0.0, 0.1673], ["Si", 0.1667, 0.1667, 0.1673], ["Si", 0.3333, 0.5, 0.1673], ["Si", 0.5, 0.8333, 0.1673], ["Si", 0.5, 0.3333, 0.1673], ["Si", 0.6667, 0.6667, 0.1673], ["Si", 0.8333, 0.0, 0.1673], ["Si", 0.6667, 0.1667, 0.1673], ["Si", 0.8333, 0.5, 0.1673], ["Si", 0.0, 0.8333, 0.1673], ["Si", 0.0, 0.3333, 0.1673], ["C", 1.0, 0.5, 0.1811], ["C", 0.1667, 0.8333, 0.1811], ["C", 0.0, 0.0, 0.1811], ["C", 0.1667, 0.3333, 0.1811], ["C", 0.3333, 0.6667, 0.1811], ["C", 0.3333, 0.1667, 0.1811], ["C", 0.5, 0.5, 0.1811], ["C", 0.6667, 0.8333, 0.1811], ["C", 0.5, 1.0, 0.1811], ["C", 0.6667, 0.3333, 0.1811], ["C", 0.8333, 0.6667, 0.1811], ["C", 0.8333, 0.1667, 0.1811], ["Si", 1.0, 0.5, 0.2231], ["Si", 0.1667, 0.8333, 0.2231], ["Si", 0.0, 0.0, 0.2231], ["Si", 0.1667, 0.3333, 0.2231], ["Si", 0.3333, 0.6667, 0.2231], ["Si", 0.3333, 0.1667, 0.2231], ["Si", 0.5, 0.5, 0.2231], ["Si", 0.6667, 0.8333, 0.2231], ["Si", 0.5, 1.0, 0.2231], ["Si", 0.6667, 0.3333, 0.2231], ["Si", 0.8333, 0.6667, 0.2231], ["Si", 0.8333, 0.1667, 0.2231], ["C", 0.1667, 0.6667, 0.237], ["C", 0.3333, 0.0, 0.237], ["C", 0.1667, 0.1667, 0.237], ["C", 0.3333, 0.5, 0.237], ["C", 0.5, 0.8333, 0.237], ["C", 0.5, 0.3333, 0.237], ["C", 0.6667, 0.6667, 0.237], ["C", 0.8333, 0.0, 0.237], ["C", 0.6667, 0.1667, 0.237], ["C", 0.8333, 0.5, 0.237], ["C", 0.0, 0.8333, 0.237], ["C", 0.0, 0.3333, 0.237], ["H", 0.1667, 0.6667, 0.2607], ["H", 0.3333, 0.0, 0.2607], ["H", 0.1667, 0.1667, 0.2607], ["H", 0.3333, 0.5, 0.2607], ["H", 0.5, 0.8333, 0.2607], ["H", 0.5, 0.3333, 0.2607], ["H", 0.6667, 0.6667, 0.2607], ["H", 0.8333, 0.0, 0.2607], ["H", 0.6667, 0.1667, 0.2607], ["H", 0.8333, 0.5, 0.2607], ["H", 0.0, 0.8333, 0.2607], ["H", 0.0, 0.3333, 0.2607], ["O", 0.1715, 0.9569, 0.6858], ["O", 0.7315, 0.6034, 0.8401], ["N", 0.1636, 0.869, 0.9598], ["Y", 0.4594, 0.8242, 0.6737], ["O", 0.7771, 0.2603, 0.8461], ["O", 0.3687, 0.0317, 0.8515], ["B", 0.5936, 0.5174, 0.8299], ["O", 0.4963, 0.5813, 0.9087], ["O", 0.0361, 0.5188, 0.8989], ["Y", 0.9172, 0.5939, 0.8653], ["Y", 0.1844, 0.0595, 0.8713], ["Y", 0.1264, 0.1622, 0.6771], ["O", 0.5796, 0.2035, 0.7053], ["O", 0.9844, 0.4857, 0.9632], ["Y", 0.4447, 0.2386, 0.7447], ["O", 0.0607, 0.3023, 0.7023], ["O", 0.9992, 0.5012, 0.6441], ["O", 0.4997, 0.9607, 0.7237], ["O", 0.9381, 0.4935, 0.7003], ["Y", 0.4828, 0.3127, 0.6754], ["O", 0.2548, 0.551, 0.7495], ["O", 0.526, 0.1862, 0.7844], ["O", 0.6682, 0.3474, 0.9621], ["O", 0.7754, 0.9355, 0.8368], ["O", 0.2745, 0.0068, 0.7527], ["Y", 0.3225, 0.3453, 0.9329], ["Y", 0.6854, 0.6603, 0.6791], ["O", 0.0866, 0.3196, 0.7977], ["Y", 0.0333, 0.3576, 0.8677], ["O", 0.3742, 0.212, 0.9004], ["O", 0.7386, 0.0529, 0.7832], ["N", 0.5965, 0.473, 0.7163], ["O", 0.0848, 0.8176, 0.8673], ["O", 0.5086, 0.4891, 0.6462], ["Y", 0.7367, 0.2463, 0.7987], ["N", 0.3304, 0.8006, 0.7969], ["Y", 0.289, 0.7966, 0.7439], ["Y", 0.1414, 0.6663, 0.9368], ["Y", 0.8096, 0.0001, 0.6645], ["Y", 0.7495, 0.9525, 0.7392], ["O", 0.6829, 0.8397, 0.9634], ["O", 0.6024, 0.1355, 0.9042], ["O", 0.8463, 0.6695, 0.6442], ["O", 0.4995, 0.9786, 0.9629], ["O", 0.9918, 0.0008, 0.6421], ["N", 0.9036, 0.1906, 0.8996], ["Y", 0.6781, 0.5437, 0.9372], ["Y", 0.1124, 0.56, 0.7913], ["O", 0.7051, 0.8805, 0.9034], ["O", 0.3592, 0.3611, 0.7687], ["Y", 0.7066, 0.0504, 0.8737], ["O", 0.8308, 0.1644, 0.963], ["O", 0.4868, 0.4913, 0.9647], ["O", 0.0876, 0.5668, 0.8387], ["Y", 0.0602, 0.9243, 0.7321], ["Y", 0.6232, 0.7101, 0.8701], ["B", 0.2293, 0.9888, 0.6576], ["Y", 0.8016, 0.3086, 0.6744], ["O", 0.659, 0.3318, 0.6442], ["O", 0.5806, 0.7558, 0.7072], ["O", 0.5081, 0.001, 0.644], ["Y", 0.3231, 0.0127, 0.8024], ["O", 0.5222, 0.3687, 0.831], ["Y", 0.4876, 0.5804, 0.7431], ["O", 0.7216, 0.0932, 0.7001], ["Y", 0.146, 0.3028, 0.7469], ["O", 0.8506, 0.6782, 0.9644], ["O", 0.2399, 0.7162, 0.6955], ["O", 0.8453, 0.1897, 0.6413], ["N", 0.3047, 0.1327, 0.6463], ["O", 0.1597, 0.319, 0.9628], ["Y", 0.9513, 0.0704, 0.8064], ["O", 0.3415, 0.1814, 0.9629], ["N", 0.7416, 0.4654, 0.8984], ["O", 0.5084, 0.5824, 0.8244], ["Y", 0.0265, 0.7043, 0.6748], ["O", 0.9215, 0.9919, 0.7034], ["Y", 0.3933, 0.0459, 0.9315], ["Y", 0.2998, 0.3417, 0.8184], ["O", 0.1693, 0.093, 0.8184], ["O", 0.0149, 0.9899, 0.9666], ["Y", 0.5714, 0.2768, 0.8736], ["O", 0.3205, 0.653, 0.6432], ["Y", 0.5628, 0.8285, 0.8075], ["Y", 0.8446, 0.5454, 0.7371], ["O", 0.3179, 0.6572, 0.9627], ["O", 0.5003, 0.8139, 0.8559], ["Y", 0.1568, 0.4964, 0.6764], ["O", 0.0965, 0.9894, 0.9197], ["O", 0.1921, 0.2886, 0.8613], ["O", 0.2849, 0.2406, 0.712], ["O", 0.8822, 0.4364, 0.7753], ["B", 0.5945, 0.085, 0.7103], ["Y", 0.825, 0.3232, 0.9287], ["Y", 0.8807, 0.0299, 0.9338], ["O", 0.0586, 0.7212, 0.753], ["B", 0.0936, 0.9444, 0.9486], ["O", 0.3345, 0.8214, 0.909], ["Y", 0.2829, 0.7928, 0.8597], ["Y", 0.5033, 0.7807, 0.9332], ["N", 0.642, 0.8074, 0.6462], ["O", 0.9846, 0.0473, 0.7599], ["O", 0.187, 0.8597, 0.6411], ["O", 0.1694, 0.3361, 0.644], ["O", 0.8889, 0.7269, 0.7073], ["O", 0.6386, 0.7612, 0.768]]}, "definitions": "The barrier for holes is the channel's valence edge less the insulator's, and that for electrons is the insulator's conduction edge less the channel's. By our own rule, the glass's valence edge passes over one filled level for every 20 anions, which in oxides usually puts it 0.2 to 0.7 eV under the highest, and with nitrogen can put it further. Its conduction edge passes over up to as many empty levels that are spread over fewer than ten atoms.", "run_times": ["r²SCAN and HSE06 on the channel's crystal (8 atoms): 8 s on 16 vCPUs (Intel Xeon).", "melt, quench and vibrations of the glass with PET-MAD, 6 runs (102 atoms): 840 to 2,769 s each on 4 vCPUs (AMD EPYC, Intel Xeon).", "r²SCAN relaxation of the glass in the DFT code, 6 runs (102 atoms): 147 to 374 s each on 16 vCPUs (AMD EPYC, Intel Xeon).", "levels of the glass in the DFT code, once with HSE06 and twice with dielectric-dependent PBE0, 6 runs (102 atoms): 163 to 333 s each on 16 vCPUs (AMD EPYC, Intel Xeon).", "melt and quench of the insulator on the channel with PET-MAD, 10 runs (274 atoms): 671 to 1,818 s each on 16 vCPUs (AMD EPYC, Intel Xeon).", "r²SCAN relaxation of the stack in the DFT code, 10 runs (370 atoms): 213 to 967 s each on 16 vCPUs (AMD EPYC, Intel Xeon)."]}